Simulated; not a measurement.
{"formula": "SiP", "space_group": "R-3m", "property": "Seebeck coefficient against doping and temperature", "of": {"carriers": "holes"}, "method": {"name": "Boltzmann equation at a constant relaxation time, on r²SCAN's bands with spin–orbit coupling and without rVV10", "program": "The DFT code and BoltzTraP2 26.3.1", "known_error": "In our tests on 18 doped crystals with gaps under 1 eV in r²SCAN, it missed 76 measured coefficients by 24 μV/K in the median, and nine in ten by under 100."}, "notes": ["BoltzTraP2 interpolated the bands from 491 k-points that symmetry leaves distinct, and misses further points near the edges by about 2 meV.", "Each mass is that of one parabolic band with as many holes and the same conductivity or Seebeck coefficient. Those are of the holes alone, and count the undoped crystal's own among them.", "The values without an axis are for grains of all orientations side by side.", "While one sign of carrier conducts, the coefficient depends on how the relaxation time changes with energy, and not on its length. The second set of values has scattering in proportion to the density of states, which in doped crystals missed measurements by more, nearly always falling short, and sometimes had the wrong sign.", "The highest power factor is sought among the dopings of 10¹⁷ to 10²¹ per cm³ that give the coefficient the carriers' own sign, and leave the Fermi level within 0.5 eV of the gap.", "Doping only moves the Fermi level in the static crystal's bands, which is crude at 10²¹ per cm³. Phonon drag and polarons are left out, and whether the crystal can be so doped or so heated isn't calculated."], "caution": "Some of these results are doubtful; see the notes after them.", "values": {"net_doping_per_cm3": [1e+18, 1e+19, 1e+20, 1e+21], "seebeck_coefficient_microvolt_per_K": {"300 K": [449, 253, 86, null], "600 K": [518, 332, 147, null], "900 K": [73, 350, 190, null]}, "seebeck_coefficient_with_scattering_by_density_of_states_microvolt_per_K": {"300 K": [412, 220, 63, null], "600 K": [490, 296, 115, null], "900 K": [357, 334, 153, null]}, "seebeck_coefficient_by_axis_microvolt_per_K": {"a": {"300 K": [464, 268, 96, null], "600 K": [509, 348, 161, null], "900 K": [-282, 307, 206, null]}, "c": {"300 K": [445, 250, 83, null], "600 K": [521, 328, 143, null], "900 K": [343, 365, 184, null]}}, "conductivity_over_relaxation_time_1e18_per_ohm_m_s": {"300 K": [0.068, 0.68, 6.6, null], "600 K": [0.067, 0.66, 6.4, null], "900 K": [0.21, 0.66, 6.2, null]}, "conductivity_over_relaxation_time_by_axis_1e18_per_ohm_m_s": {"a": {"300 K": [0.02, 0.2, 2.2, null], "600 K": [0.022, 0.22, 2.3, null], "900 K": [0.14, 0.25, 2.3, null]}, "c": {"300 K": [0.16, 1.6, 15, null], "600 K": [0.16, 1.5, 15, null], "900 K": [0.36, 1.5, 14, null]}}, "undoped_seebeck_coefficient_microvolt_per_K": {"600 K": -80, "900 K": -90}, "undoped_seebeck_coefficient_with_scattering_by_density_of_states_microvolt_per_K": {"600 K": 399, "900 K": 300}, "undoped_seebeck_coefficient_by_axis_microvolt_per_K": {"a": {"600 K": -526, "900 K": -417}, "c": {"600 K": 344, "900 K": 258}}, "undoped_conductivity_over_relaxation_time_1e18_per_ohm_m_s": {"600 K": 0.011, "900 K": 0.2}, "undoped_conductivity_over_relaxation_time_by_axis_1e18_per_ohm_m_s": {"a": {"600 K": 0.0079, "900 K": 0.16}, "c": {"600 K": 0.017, "900 K": 0.29}}, "undoped_carriers_of_each_sign_per_cm3": {"600 K": 8.1e+16, "900 K": 1.6e+18}, "fermi_level_below_the_valence_band_top_eV": {"300 K": [-0.07, -0.01, 0.1, null], "600 K": [-0.2, -0.07, 0.08, null], "900 K": [-0.28, -0.16, 0.05, null]}, "conductivity_mass_in_electron_masses": {"300 K": [0.42, 0.42, 0.43, null], "600 K": [0.43, 0.43, 0.44, null], "900 K": [0.44, 0.44, 0.45, null]}, "seebeck_mass_in_electron_masses": {"300 K": [0.71, 0.7, 0.65, null], "600 K": [0.66, 0.66, 0.64, null], "900 K": [0.64, 0.64, 0.63, null]}, "highest_power_factor_over_relaxation_time_1e10_W_per_m_K2_s": {"300 K": 5.6, "600 K": 14, "900 K": 23}, "doping_at_that_power_factor_per_cm3": {"300 K": 4e+19, "600 K": 1e+20, "900 K": 2e+20}, "seebeck_coefficient_at_that_power_factor_microvolt_per_K": {"300 K": 145, "600 K": 147, "900 K": 147}, "gap_of_these_bands_eV": 0.72}, "structure": {"cell": {"a": 3.527, "c": 22.805}, "sites": [["Si", "6c", 0, 0, 0.0512], ["P", "6c", 0, 0, 0.2388]], "relaxed_in": "r²SCAN+rVV10", "starting_structure": "a calculated one from the Alexandria database"}, "ground_state": {"method": "r²SCAN+rVV10", "program": "dft", "energy_above_hull_meV_per_atom": 0, "magnetic_order": "none"}, "notes_on_the_results": {"notes": ["The undoped crystal's own electrons and holes change the coefficient by 10 μV/K or more up to 10¹⁸ per cm³ at 600 K and up to 10¹⁹ at 900 K, and the second set's often at heavier doping and lower temperature too. Those values hang on the gap, and on giving electrons and holes the same relaxation time. r²SCAN usually makes a gap too narrow. HSE06 gives these bands a gap of 1.09 eV.", "The bands have a gap of 0.72 eV, against a gap of 0.72 eV without spin–orbit coupling.", "Within 0.3 eV of their top, the valence bands have maxima at the zone-boundary point k = (0, 0, 1.5) (one valley). Here k is in the reciprocal axes of the conventional cell. Valleys with a barrier of under 15 meV between them count as one.", "The undoped values hang on the gap, and the coefficient above all on the assumption that electrons and holes have the same relaxation time. At 600 and 900 K the two sets disagree even in its sign, so the bands alone don't settle it. At 600 K they hold only for a perfect crystal, since a real one's defects can outnumber so few carriers. At 300 K the gap is too wide for the sums to give them.", "A null Seebeck coefficient at one doping is where the Fermi level would lie over 0.5 eV beyond the gap, which wasn't calculated.", "The remaining notes are on the crystal's structure and ground state.", "At its size, the gap in r²SCAN+rVV10 is typically 20 to 40% too narrow, by our tests, and can be under half the real one."]}, "run_times": {"this_property": ["r²SCAN single point, 2 runs (4 atoms): 6 s (578 k-points) and 8 s (121 k-points) on 4 vCPUs (AMD EPYC).", "r²SCAN single point with band energies, 3 runs (4 atoms, 338 k-points): from 6 s (bands at 31 k-points) to 7 s (bands at 157 k-points) on 4 vCPUs (AMD EPYC), summing to 19 s.", "r²SCAN+SOC single point with band energies, 2 runs (4 atoms, 256 k-points): 7 s (bands at 6 k-points) and 12 s (bands at 66 k-points) on 4 vCPUs (Intel Xeon).", "r²SCAN+SOC single point with band energies, 2 runs (4 atoms, 256 k-points): 5 s (bands at 204 k-points) and 7 s (bands at 255 k-points) on 16 vCPUs.", "BoltzTraP2, band interpolation and Boltzmann transport (4 atoms, 4 bands, 491 irreducible k-points): 32 s on 4 vCPUs (AMD EPYC).", "BoltzTraP2, band interpolation and search for valleys (4 atoms, 4 bands, 491 irreducible k-points): 30 s on 4 vCPUs (AMD EPYC).", "Together these used 11 vCPU-minutes."]}}